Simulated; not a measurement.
{"formula": "Mo6Fe11C5", "space_group": "C2/m", "property": "Bader charges", "method": {"name": "r²SCAN, with Bader's analysis of the density", "program": "our DFT code", "known_error": "In our tests on over 100 crystals, our DFT code's and VASP's mean charges of an element differed by 0.01 e in the median, and by about 0.3 e at most, in perchlorates, where our DFT code's match a calculation with all the electrons."}, "notes": ["Sites are numbered by element in the order of the structure's list, and are given only where an element's atoms differ by 0.05 e or more.", "A Bader charge is not an oxidation state: in a salt it's usually smaller, and in an alloy it also counts how the atoms share the space.", "Our own script averages the atoms' charges, and gives any maximum of the density on a bond between two like atoms of a non-metal or metalloid to those atoms.", "Electrons between the atoms, as in an electride, count as an atom's unless the density has a maximum there.", "The remaining notes are on the crystal's structure and ground state.", "r²SCAN puts the magnetic metals Cr, Fe and Co too low in energy beside many of their compounds, so one that has been made can seem unstable, most of all where that element is among its competing phases.", "r²SCAN can give a metal moments that are too large, or that the real one lacks, and can choose the wrong order."], "values": {"mean_charges_e": {"Mo": 0.74, "Fe": 0.26, "C": -1.46}, "charges_of_unlike_sites_e": {"Mo1": 0.65, "Mo2": 0.78, "Fe1": -0.06, "Fe2": 0.28, "Fe3": 0.27, "Fe4": 0.45, "Fe5": 0.23, "C1": -1.52, "C2": -1.45}, "mean_basin_volumes_Å3": {"Mo": 13.5, "Fe": 10.8, "C": 9.3}}, "structure": {"cell": {"a": 10.959, "b": 7.647, "c": 6.72, "beta": 119.11}, "sites": [["Mo", "4i", 0.1116, 0, 0.7142], ["Mo", "8j", 0.1179, 0.3017, 0.9605], ["Fe", "2a", 0, 0, 0], ["Fe", "4h", 0, 0.3338, 0.5], ["Fe", "4i", 0.2655, 0, 0.2183], ["Fe", "4i", 0.3592, 0, 0.6794], ["Fe", "8j", 0.14, 0.1691, 0.3701], ["C", "2b", 0, 0.5, 0], ["C", "8j", 0.2053, 0.2413, 0.7137]], "relaxed_in": "r²SCAN", "starting_structure": "a calculated one from the Materials Project"}, "ground_state": {"method": "r²SCAN", "program": "our DFT code", "energy_above_hull_meV_per_atom": 139, "magnetic_order": "ferromagnetic"}, "run_times": {"this_property": ["Our DFT code, r²SCAN single point with Bader charges (22 atoms, 384 k-points, spin-polarised): 2.2 min on 16 vCPUs (AMD EPYC)."]}}